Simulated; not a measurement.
{"formula": "Ta2VO6", "space_group": "P-31m", "property": "Bader charges", "method": {"name": "r²SCAN+U (U = 1 eV on V), with Bader's analysis of the density", "program": "our DFT code", "known_error": "In our tests on over 100 crystals, our DFT code's and VASP's mean charges of an element differed by 0.01 e in the median, and by about 0.3 e at most, in perchlorates, where our DFT code's match a calculation with all the electrons."}, "notes": ["A Bader charge is not an oxidation state: in a salt it's usually smaller, and in an alloy it also counts how the atoms share the space.", "Our own script averages the atoms' charges, and gives any maximum of the density on a bond between two like atoms of a non-metal or metalloid to those atoms.", "The values leave out spin–orbit coupling.", "The remaining notes are on the crystal's structure and ground state.", "In our tests on oxides, the gap in r²SCAN with a U missed measured ones by 0.5 eV on average, and was about as often too wide as too narrow.", "r²SCAN+U can choose the wrong magnetic order, or give one to a crystal that really has none."], "caution": "The crystal's structure or ground state is in some doubt; see the notes after the results.", "values": {"mean_charges_e": {"Ta": 2.99, "V": 1.64, "O": -1.27}, "mean_basin_volumes_Å3": {"Ta": 9.0, "V": 10.8, "O": 12.9}}, "structure": {"cell": {"a": 5.214, "c": 4.507}, "sites": [["Ta", "2c", "1/3", "2/3", 0], ["V", "1b", 0, 0, 0.5], ["O", "6k", 0.3531, 0, 0.2332]], "relaxed_in": "r²SCAN+U (U = 1 eV on V)", "starting_structure": "a calculated one from the Alexandria database"}, "ground_state": {"method": "r²SCAN+U", "program": "our DFT code", "energy_above_hull_meV_per_atom": 88, "magnetic_order": "antiferromagnetic"}, "notes_on_the_results": {"notes": ["The remaining notes are on the crystal's structure and ground state.", "The crystal lies 88 meV per atom above another structure of this formula, a measured one (COD 1001151) in space group P4_2/mnm."]}, "run_times": {"this_property": ["Our DFT code, r²SCAN+U single point with Bader charges (18 atoms, 196 k-points, spin-polarised): 13 s on 16 vCPUs (AMD EPYC)."]}}